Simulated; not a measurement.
{"series": "Ions by the loss of H from MH(OEt), in the gas", "what_changes": "the central atom, M", "about": "These values are gathered from the members' own records, and the series may have further members that aren't given here. A pair of members is compared in the methods that have both. The methods disagree on it if two put it in opposite orders, each by more than any stated margin, and it's otherwise too close to tell if one is within that margin. Signs are counted likewise. A percentage is null where the mean size is within the margin. Agreement between methods doesn't show that they're right.", "quantities": [{"quantity": "the threshold at 0 K of dissociative attachment, with the electron on what is lost, in eV", "methods_and_checks": ["A threshold is the least energy that an electron has to bring for the parts at rest, with no barrier or resonance calculated, and a negative one means that the step gives out energy. Single points in PySCF, in a triple-zeta basis with diffuse functions (quadruple zeta for CCSD(T)), on ωB97X-D3(BJ) structures, with a shared spin–orbit shift and, unless the value is vertical, zero-point energy. A member may never have been made. Each ion has the lowest form that any start reached. Other isomers weren't searched for, and may lie lower. Thresholds of attachment aren't checked against measurements."], "members": [{"member": "e⁻ + MgH(OEt) → Mg(OEt) + H⁻", "ωB97M-V": 2.33, "PBE0-D3(BJ)": 2.2, "r²SCAN-D4": 2.15, "B2GP-PLYP-D3(BJ)": 2.35, "CCSD(T)": 2.25}, {"member": "e⁻ + ZnH(OEt) → Zn(OEt) + H⁻", "ωB97M-V": 2.73, "PBE0-D3(BJ)": 2.72, "r²SCAN-D4": 2.69, "B2GP-PLYP-D3(BJ)": 2.85, "CCSD(T)": 2.75}, {"member": "e⁻ + BH(OEt) → B(OEt) + H⁻", "ωB97M-V": 1.48, "PBE0-D3(BJ)": 1.93, "r²SCAN-D4": 1.95, "B2GP-PLYP-D3(BJ)": 1.89, "CCSD(T)": 1.57}, {"member": "e⁻ + AlH(OEt) → Al(OEt) + H⁻", "ωB97M-V": 0.53, "PBE0-D3(BJ)": 0.89, "r²SCAN-D4": 0.99, "B2GP-PLYP-D3(BJ)": 0.91, "CCSD(T)": 0.7}, {"member": "e⁻ + GaH(OEt) → Ga(OEt) + H⁻", "ωB97M-V": 0.24, "PBE0-D3(BJ)": 0.47, "r²SCAN-D4": 0.52, "B2GP-PLYP-D3(BJ)": 0.48, "CCSD(T)": 0.3}, {"member": "e⁻ + InH(OEt) → In(OEt) + H⁻", "ωB97M-V": 0.14, "PBE0-D3(BJ)": 0.3, "r²SCAN-D4": 0.35, "B2GP-PLYP-D3(BJ)": 0.23, "CCSD(T)": 0.1}, {"member": "e⁻ + SiH(OEt) → Si(OEt) + H⁻", "ωB97M-V": 2.46, "PBE0-D3(BJ)": 2.43, "r²SCAN-D4": 2.35, "B2GP-PLYP-D3(BJ)": 2.57, "CCSD(T)": 2.46}, {"member": "e⁻ + SH(OEt) → S(OEt) + H⁻", "ωB97M-V": 2.49, "PBE0-D3(BJ)": 2.55, "r²SCAN-D4": 2.46, "B2GP-PLYP-D3(BJ)": 2.63, "CCSD(T)": 2.54}, {"member": "e⁻ + SeH(OEt) → Se(OEt) + H⁻", "ωB97M-V": 2.16, "PBE0-D3(BJ)": 2.29, "r²SCAN-D4": 2.21, "B2GP-PLYP-D3(BJ)": 2.35, "CCSD(T)": 2.26}, {"member": "e⁻ + TeH(OEt) → Te(OEt) + H⁻", "ωB97M-V": 1.84, "PBE0-D3(BJ)": 1.97, "r²SCAN-D4": 1.88, "B2GP-PLYP-D3(BJ)": 2.02, "CCSD(T)": 1.92}], "agreement": {"margin": 0.05, "all methods": {"on_each_member's_sign": {"agree": 10, "disagree": 0}, "on_each_pair's_order": {"agree": 42, "disagree": 2, "too_close_to_tell": 1}}, "PBE0-D3(BJ) against ωB97M-V": {"on_each_member's_sign": {"agree": 10, "disagree": 0}, "on_each_pair's_order": {"agree": 42, "disagree": 1, "too_close_to_tell": 2}, "mean_difference": 0.135, "mean_absolute_difference_as_percent_of_the_mean_size": 10.3, "mean_absolute_difference_in_changes_between_members_as_percent_of_their_mean_size": 18.3}, "r²SCAN-D4 against ωB97M-V": {"on_each_member's_sign": {"agree": 10, "disagree": 0}, "on_each_pair's_order": {"agree": 42, "disagree": 2, "too_close_to_tell": 1}, "mean_difference": 0.115, "mean_absolute_difference_as_percent_of_the_mean_size": 11.4, "mean_absolute_difference_in_changes_between_members_as_percent_of_their_mean_size": 23.6}, "B2GP-PLYP-D3(BJ) against ωB97M-V": {"on_each_member's_sign": {"agree": 10, "disagree": 0}, "on_each_pair's_order": {"agree": 43, "disagree": 0, "too_close_to_tell": 2}, "mean_difference": 0.188, "mean_absolute_difference_as_percent_of_the_mean_size": 11.5, "mean_absolute_difference_in_changes_between_members_as_percent_of_their_mean_size": 12.5}, "CCSD(T) against ωB97M-V": {"on_each_member's_sign": {"agree": 10, "disagree": 0}, "on_each_pair's_order": {"agree": 43, "disagree": 0, "too_close_to_tell": 2}, "mean_difference": 0.045, "mean_absolute_difference_as_percent_of_the_mean_size": 4.2, "mean_absolute_difference_in_changes_between_members_as_percent_of_their_mean_size": 7.5}}}, {"quantity": "the threshold at 0 K of dissociative ionisation, in eV", "methods_and_checks": ["A threshold is the least energy that an electron has to bring for the parts at rest, with no barrier or resonance calculated, and a negative one means that the step gives out energy. Single points in PySCF, in a triple-zeta basis with diffuse functions (quadruple zeta for CCSD(T)), on ωB97X-D3(BJ) structures, with a shared spin–orbit shift and, unless the value is vertical, zero-point energy. A member may never have been made. Each ion has the lowest form that any start reached. Other isomers weren't searched for, and may lie lower. The check that follows covers only the members that are marked as within it. On 16 measured thresholds of dissociative ionisation (of halomethanes, three hydrides and three carbonyls), ωB97M-V is off by a mean of 0.25 eV (2.1%), which passes the limit of 3% that was set beforehand, as do its trends."], "members": [{"member": "e⁻ + MgH(OEt) → Mg(OEt)⁺ + H + 2 e⁻", "ωB97M-V": 10.27, "PBE0-D3(BJ)": 10.14, "r²SCAN-D4": 10.16, "B2GP-PLYP-D3(BJ)": 10.17, "CCSD(T)": 10.26}, {"member": "e⁻ + ZnH(OEt) → Zn(OEt)⁺ + H + 2 e⁻", "note": "In ωB97M-V the form found of Zn(OEt)⁺ lies 0.81 eV above Zn and OEt⁺ (rearranged), so it's at best metastable, and a loose complex of those would be lower.", "ωB97M-V": 11.64, "PBE0-D3(BJ)": 11.46, "r²SCAN-D4": 11.6, "B2GP-PLYP-D3(BJ)": 11.53, "CCSD(T)": 11.57}, {"member": "e⁻ + BH(OEt) → B(OEt)⁺ + H + 2 e⁻", "ωB97M-V": 11.07, "PBE0-D3(BJ)": 11.1, "r²SCAN-D4": 11.08, "B2GP-PLYP-D3(BJ)": 11.0, "CCSD(T)": 11.12}, {"member": "e⁻ + AlH(OEt) → Al(OEt)⁺ + H + 2 e⁻", "ωB97M-V": 10.03, "PBE0-D3(BJ)": 10.04, "r²SCAN-D4": 10.06, "B2GP-PLYP-D3(BJ)": 9.94, "CCSD(T)": 10.08}, {"member": "e⁻ + GaH(OEt) → Ga(OEt)⁺ + H + 2 e⁻", "ωB97M-V": 9.79, "PBE0-D3(BJ)": 9.75, "r²SCAN-D4": 9.99, "B2GP-PLYP-D3(BJ)": 9.96, "CCSD(T)": 10.06}, {"member": "e⁻ + InH(OEt) → In(OEt)⁺ + H + 2 e⁻", "ωB97M-V": 9.09, "PBE0-D3(BJ)": 8.94, "r²SCAN-D4": 9.16, "B2GP-PLYP-D3(BJ)": 9.02, "CCSD(T)": 9.17}, {"member": "e⁻ + SiH(OEt) → Si(OEt)⁺ + H + 2 e⁻", "ωB97M-V": 9.13, "PBE0-D3(BJ)": 9.24, "r²SCAN-D4": 9.27, "B2GP-PLYP-D3(BJ)": 9.11, "CCSD(T)": 9.27}, {"member": "e⁻ + SH(OEt) → S(OEt)⁺ + H + 2 e⁻", "ωB97M-V": 11.91, "PBE0-D3(BJ)": 11.74, "r²SCAN-D4": 11.64, "B2GP-PLYP-D3(BJ)": 11.71, "CCSD(T)": 11.96}, {"member": "e⁻ + SeH(OEt) → Se(OEt)⁺ + H + 2 e⁻", "ωB97M-V": 11.48, "PBE0-D3(BJ)": 11.36, "r²SCAN-D4": 11.33, "B2GP-PLYP-D3(BJ)": 11.33, "CCSD(T)": 11.55}], "agreement": {"margin": 0.05, "all methods": {"on_each_member's_sign": {"agree": 9, "disagree": 0}, "on_each_pair's_order": {"agree": 32, "disagree": 0, "too_close_to_tell": 4}}, "PBE0-D3(BJ) against ωB97M-V": {"on_each_member's_sign": {"agree": 9, "disagree": 0}, "on_each_pair's_order": {"agree": 35, "disagree": 0, "too_close_to_tell": 1}, "mean_difference": -0.0711, "mean_absolute_difference_as_percent_of_the_mean_size": 1.0, "mean_absolute_difference_in_changes_between_members_as_percent_of_their_mean_size": 9.3}, "r²SCAN-D4 against ωB97M-V": {"on_each_member's_sign": {"agree": 9, "disagree": 0}, "on_each_pair's_order": {"agree": 34, "disagree": 0, "too_close_to_tell": 2}, "mean_difference": -0.0133, "mean_absolute_difference_as_percent_of_the_mean_size": 1.1, "mean_absolute_difference_in_changes_between_members_as_percent_of_their_mean_size": 13.7}, "B2GP-PLYP-D3(BJ) against ωB97M-V": {"on_each_member's_sign": {"agree": 9, "disagree": 0}, "on_each_pair's_order": {"agree": 34, "disagree": 0, "too_close_to_tell": 2}, "mean_difference": -0.0711, "mean_absolute_difference_as_percent_of_the_mean_size": 1.0, "mean_absolute_difference_in_changes_between_members_as_percent_of_their_mean_size": 8.5}, "CCSD(T) against ωB97M-V": {"on_each_member's_sign": {"agree": 9, "disagree": 0}, "on_each_pair's_order": {"agree": 33, "disagree": 0, "too_close_to_tell": 3}, "mean_difference": 0.07, "mean_absolute_difference_as_percent_of_the_mean_size": 0.8, "mean_absolute_difference_in_changes_between_members_as_percent_of_their_mean_size": 8.1}}}, {"quantity": "the threshold at 0 K of dissociative attachment, with the electron on what remains, in eV", "methods_and_checks": ["A threshold is the least energy that an electron has to bring for the parts at rest, with no barrier or resonance calculated, and a negative one means that the step gives out energy. Single points in PySCF, in a triple-zeta basis with diffuse functions (quadruple zeta for CCSD(T)), on ωB97X-D3(BJ) structures, with a shared spin–orbit shift and, unless the value is vertical, zero-point energy. A member may never have been made. Each ion has the lowest form that any start reached. Other isomers weren't searched for, and may lie lower. Thresholds of attachment aren't checked against measurements."], "members": [{"member": "e⁻ + MgH(OEt) → Mg(OEt)⁻ + H", "ωB97M-V": 1.81, "PBE0-D3(BJ)": 1.6, "r²SCAN-D4": 1.72, "B2GP-PLYP-D3(BJ)": 1.74, "CCSD(T)": 1.73}, {"member": "e⁻ + ZnH(OEt) → Zn(OEt)⁻ + H", "ωB97M-V": 1.78, "PBE0-D3(BJ)": 1.68, "r²SCAN-D4": 1.77, "B2GP-PLYP-D3(BJ)": 1.71, "CCSD(T)": 1.76}, {"member": "e⁻ + BH(OEt) → B(OEt)⁻ (as loosely held pieces) + H", "note": "B(OEt)⁻ has 1 stretched or broken C–O bond (3.29 Å). Without the long bond, its pieces are BO (Hirshfeld charge -0.92) and C2H5 (Hirshfeld charge -0.08). So this value isn't comparable with an intact ion's.", "ωB97M-V": 1.45, "PBE0-D3(BJ)": 1.67, "r²SCAN-D4": 1.58, "B2GP-PLYP-D3(BJ)": 1.51, "CCSD(T)": 1.46}, {"member": "e⁻ + InH(OEt) → In(OEt)⁻ + H", "ωB97M-V": 0.76, "PBE0-D3(BJ)": 0.63, "r²SCAN-D4": 0.71, "B2GP-PLYP-D3(BJ)": 0.61, "CCSD(T)": 0.65}, {"member": "e⁻ + SiH(OEt) → Si(OEt)⁻ + H", "ωB97M-V": 2.87, "PBE0-D3(BJ)": 2.47, "r²SCAN-D4": 2.41, "B2GP-PLYP-D3(BJ)": 2.71, "CCSD(T)": 2.74}, {"member": "e⁻ + SH(OEt) → S(OEt)⁻ + H", "ωB97M-V": 1.59, "PBE0-D3(BJ)": 1.59, "r²SCAN-D4": 1.59, "B2GP-PLYP-D3(BJ)": 1.55, "CCSD(T)": 1.58}, {"member": "e⁻ + SeH(OEt) → Se(OEt)⁻ + H", "ωB97M-V": 1.11, "PBE0-D3(BJ)": 1.11, "r²SCAN-D4": 1.13, "B2GP-PLYP-D3(BJ)": 1.08, "CCSD(T)": 1.11}], "agreement": {"margin": 0.05, "all methods": {"on_each_member's_sign": {"agree": 7, "disagree": 0}, "on_each_pair's_order": {"agree": 16, "disagree": 2, "too_close_to_tell": 3}}, "PBE0-D3(BJ) against ωB97M-V": {"on_each_member's_sign": {"agree": 7, "disagree": 0}, "on_each_pair's_order": {"agree": 16, "disagree": 2, "too_close_to_tell": 3}, "mean_difference": -0.0886, "mean_absolute_difference_as_percent_of_the_mean_size": 9.3, "mean_absolute_difference_in_changes_between_members_as_percent_of_their_mean_size": 29.9}, "r²SCAN-D4 against ωB97M-V": {"on_each_member's_sign": {"agree": 7, "disagree": 0}, "on_each_pair's_order": {"agree": 19, "disagree": 0, "too_close_to_tell": 2}, "mean_difference": -0.0657, "mean_absolute_difference_as_percent_of_the_mean_size": 6.7, "mean_absolute_difference_in_changes_between_members_as_percent_of_their_mean_size": 25.3}, "B2GP-PLYP-D3(BJ) against ωB97M-V": {"on_each_member's_sign": {"agree": 7, "disagree": 0}, "on_each_pair's_order": {"agree": 19, "disagree": 0, "too_close_to_tell": 2}, "mean_difference": -0.0657, "mean_absolute_difference_as_percent_of_the_mean_size": 5.1, "mean_absolute_difference_in_changes_between_members_as_percent_of_their_mean_size": 11.5}, "CCSD(T) against ωB97M-V": {"on_each_member's_sign": {"agree": 7, "disagree": 0}, "on_each_pair's_order": {"agree": 20, "disagree": 0, "too_close_to_tell": 1}, "mean_difference": -0.0486, "mean_absolute_difference_as_percent_of_the_mean_size": 3.2, "mean_absolute_difference_in_changes_between_members_as_percent_of_their_mean_size": 8.8}}}]}